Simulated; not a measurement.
{"material": "amorphous Hf₈₃Al₁₂Zr₅ oxide", "family": "amorphous high-κ oxides", "design": {"base": "Hf", "second": "Al", "second_percent": 12, "third": "Zr", "third_percent": 5, "fourth": null, "fourth_percent": 0, "nitrogen": 0}, "nominal_atomic_percent": {"Al": 4.08, "Hf": 28.23, "O": 65.99, "Zr": 1.7}, "method": "One cell of this glass, which learned potentials quenched from the melt and DFT then relaxed. One cell's values scatter about the glass's. Springs kept the hot anions from pairing. So fast a quench leaves more disorder than a real glass has, and the composition may really crystallise or unmix. VASP then calculated the cells in r²SCAN+rVV10 at one k-point, without spin. A cell counts as relaxed if no force is over 0.15 eV/Å. A learned potential proposes how the ions follow a strain or a field, and directions in which it slides are pinned. That can leave one cell's modulus a fifth too high. The moduli are Voigt's averages, an upper bound. Neighbours are counted within 1.32 times the cation's usual distance to its three nearest anions, and their means are over the cations. The mean bond length averages each kind of bond's median. The formation energy is from the elements' crystals and molecules, whose runs had their own cutoff and k-meshes, with no correction. The electrons' responses are plain r²SCAN's. The spectrum is of independent electrons on a finer mesh, with the empty bands raised by HSE06's shift. Tauc's line is fitted where α is 30,000 to 200,000 per cm, and no gap is given where it ends well below the cells' lowest transitions. The index is at 633 nm, from ε∞ in a finite field, with that spectrum's dispersion.", "check_against_measurements": {"summary": "Against measurements on dense films and bulk glasses of oxides and oxynitrides, this method's mean error, and its root-mean-square error in a change, were: density 1% low and 5% (45 cases); Young's modulus 18% low and 21% (29 cases); index 1% high and 3% (34 cases); dielectric constant κ 3% low and 37% (76 cases); Tauc gap 13% low and 23% (31 cases, and 1 with no value). Over amorphous materials of all sorts, they were 1% high and 2% for 50 bond lengths, and 1% high and 13% for 53 coordination numbers. No formation energy or thermal conductivity was compared.", "properties": {"density": {"bar": "met", "least_change_taken_as_resolved": "12%"}, "Young's modulus": {"bar": "missed, with an error in a change of 21% (23% among films), against a bar of 11% and 64% for predicting no change", "least_change_taken_as_resolved": "26%"}, "refractive index": {"bar": "missed, with an error in a change of 4.1% among films, against a bar of 3.5% and 19% for predicting no change", "least_change_taken_as_resolved": "7%"}, "dielectric constant κ": {"bar": "missed, with an error in a change of 37% (45% among films), against a bar of 15% and 90% for predicting no change", "least_change_taken_as_resolved": "57%"}, "Tauc gap": {"bar": "missed, with an error in a change of 23%, against a bar of 9% and 39% for predicting no change", "least_change_taken_as_resolved": "26%"}, "mean bond length": {"bar": "missed, with an error in a change of 2.7% among films, against a bar of 2% and 22% for predicting no change", "least_change_taken_as_resolved": "4%"}, "mean coordination number": {"bar": "missed, with an error in a change of 13% (15% among films), against a bar of 10% and 69% for predicting no change", "least_change_taken_as_resolved": "17%"}}}, "atoms_in_the_cell": {"Al": 4, "Hf": 28, "O": 66, "Zr": 2}, "density_g_per_cm3": 8.875, "youngs_modulus_gpa": 174.111, "mean_coordination": 6.265, "mean_bond_length_angstrom": 2.088, "formation_energy_ev_per_atom": -3.684, "static_dielectric_constant": 18.855, "refractive_index": 2.084, "tauc_gap_ev": 5.503, "bulk_modulus_gpa": 163.084, "shear_modulus_gpa": 65.848, "electronic_dielectric_constant": 4.222, "hse06_gap_between_levels_at_gamma_ev": 5.518, "failures": [], "structure_from_the_learned_potential": {"cubic_cell_side_angstrom": 10.615, "positions_angstrom": {"Al": [[10.138, 7.889, 9.058], [2.267, 4.298, 1.834], [7.604, 0.915, 5.739], [10.076, 1.765, 4.206]], "Hf": [[5.399, 4.802, 0.742], [2.046, 0.924, 2.339], [7.141, 10.119, 8.986], [1.812, 10.475, 9.39], [9.547, 7.432, 1.353], [4.914, 1.165, 4.371], [9.974, 5.023, 3.556], [7.946, 9.674, 3.024], [6.592, 4.321, 5.98], [10.251, 2.941, 7.34], [6.594, 6.305, 3.488], [2.296, 1.278, 6.205], [5.843, 6.316, 8.474], [4.7, 2.838, 7.951], [3.669, 8.806, 3.037], [8.888, 6.779, 6.027], [7.377, 2.837, 9.517], [0.717, 8.543, 4.481], [5.782, 8.267, 0.657], [2.218, 3.2, 9.716], [1.161, 5.769, 6.896], [5.766, 8.841, 5.586], [4.809, 1.263, 0.499], [2.564, 7.067, 10.437], [9.756, 1.36, 0.737], [3.309, 5.707, 4.165], [10.09, 10.219, 7.026], [2.925, 8.424, 7.502]], "O": [[7.986, 5.25, 4.801], [6.673, 4.869, 9.71], [6.78, 2.387, 4.88], [0.403, 2.758, 10.555], [2.987, 10.441, 7.47], [0.822, 4.327, 8.525], [6.78, 10.213, 6.96], [9.848, 8.795, 2.968], [10.102, 6.801, 7.647], [8.98, 0.45, 4.62], [7.347, 7.848, 4.832], [1.888, 5.038, 0.22], [5.29, 5.018, 4.653], [8.88, 1.349, 6.988], [9.619, 8.687, 5.829], [0.773, 9.069, 8.244], [0.519, 2.218, 5.56], [5.003, 4.78, 7.37], [2.856, 1.515, 4.138], [10.532, 6.554, 4.766], [2.314, 6.641, 8.445], [8.558, 6.454, 2.81], [10.309, 5.407, 1.576], [7.303, 6.029, 7.101], [10.128, 4.578, 6.211], [8.689, 3.226, 0.742], [6.201, 2.814, 0.625], [2.565, 4.976, 5.793], [1.829, 9.725, 3.205], [2.654, 2.748, 7.721], [3.832, 5.041, 2.198], [3.757, 10.606, 1.774], [1.442, 4.612, 3.331], [0.646, 7.843, 0.035], [4.851, 7.847, 7.127], [1.837, 7.637, 6.07], [1.023, 10.263, 5.673], [6.57, 4.451, 2.505], [5.904, 10.253, 0.093], [4.184, 3.668, 9.864], [2.688, 2.655, 1.349], [9.137, 3.168, 3.63], [5.766, 1.464, 9.107], [4.751, 7.365, 4.216], [6.598, 10.514, 4.533], [4.577, 6.393, 10.109], [9.23, 6.58, 10.076], [4.407, 1.872, 6.172], [5.964, 8.96, 2.617], [8.967, 9.258, 8.619], [3.134, 1.271, 9.887], [8.369, 1.002, 9.837], [0.803, 0.174, 0.484], [6.513, 8.162, 9.304], [0.139, 1.466, 2.624], [3.064, 8.878, 9.549], [3.786, 7.952, 1.246], [7.997, 8.684, 1.117], [0.682, 1.131, 8.064], [6.769, 2.985, 7.489], [5.456, 1.744, 2.572], [8.188, 0.776, 2.022], [6.237, 6.525, 1.484], [9.008, 3.709, 8.748], [2.264, 7.339, 3.515], [4.176, 9.877, 4.842]], "Zr": [[10.04, 4.652, 10.307], [7.321, 2.677, 2.557]]}}, "structure_relaxed_by_dft": {"cubic_cell_side_angstrom": 10.588, "positions_angstrom": {"Al": [[10.113, 7.874, 9.024], [2.252, 4.284, 1.833], [7.567, 0.917, 5.735], [10.036, 1.756, 4.207]], "Hf": [[5.39, 4.786, 0.736], [2.031, 0.912, 2.319], [7.118, 10.114, 8.974], [1.797, 10.425, 9.369], [9.529, 7.426, 1.352], [4.896, 1.174, 4.348], [9.942, 5.006, 3.568], [7.923, 9.631, 3.044], [6.574, 4.322, 5.953], [10.239, 2.925, 7.336], [6.575, 6.309, 3.456], [2.303, 1.267, 6.184], [5.818, 6.31, 8.442], [4.684, 2.828, 7.925], [3.655, 8.78, 3.027], [8.859, 6.775, 6.011], [7.368, 2.84, 9.483], [0.723, 8.519, 4.474], [5.765, 8.262, 0.645], [2.21, 3.185, 9.691], [1.164, 5.745, 6.876], [5.743, 8.817, 5.559], [4.786, 1.276, 0.498], [2.561, 7.044, 10.41], [9.73, 1.362, 0.751], [3.299, 5.68, 4.156], [10.053, 10.208, 6.993], [2.915, 8.409, 7.472]], "O": [[7.971, 5.251, 4.784], [6.661, 4.859, 9.679], [6.752, 2.386, 4.86], [0.405, 2.748, 10.527], [2.987, 10.422, 7.471], [0.831, 4.318, 8.502], [6.761, 10.193, 6.937], [9.835, 8.772, 2.96], [10.082, 6.774, 7.624], [8.967, 0.423, 4.65], [7.339, 7.852, 4.803], [1.869, 5.028, 0.223], [5.268, 5.01, 4.629], [8.836, 1.372, 6.983], [9.599, 8.664, 5.812], [0.779, 9.032, 8.197], [0.512, 2.18, 5.555], [4.99, 4.767, 7.34], [2.846, 1.517, 4.12], [10.499, 6.539, 4.756], [2.313, 6.626, 8.416], [8.53, 6.44, 2.794], [10.294, 5.41, 1.585], [7.279, 6.029, 7.079], [10.11, 4.546, 6.172], [8.672, 3.222, 0.748], [6.203, 2.806, 0.617], [2.556, 4.922, 5.775], [1.821, 9.706, 3.201], [2.635, 2.723, 7.702], [3.816, 5.034, 2.186], [3.757, 10.57, 1.77], [1.43, 4.576, 3.334], [0.652, 7.847, 0.022], [4.845, 7.831, 7.112], [1.859, 7.589, 6.03], [1.049, 10.213, 5.675], [6.542, 4.449, 2.495], [5.913, 10.247, 0.12], [4.183, 3.633, 9.847], [2.692, 2.648, 1.342], [9.096, 3.153, 3.632], [5.758, 1.452, 9.079], [4.727, 7.346, 4.22], [6.572, 10.494, 4.512], [4.554, 6.355, 10.068], [9.212, 6.577, 10.051], [4.404, 1.86, 6.158], [5.942, 8.909, 2.634], [8.948, 9.244, 8.586], [3.115, 1.253, 9.864], [8.361, 0.998, 9.823], [0.798, 0.175, 0.501], [6.49, 8.152, 9.277], [0.136, 1.477, 2.63], [3.074, 8.849, 9.524], [3.777, 7.921, 1.239], [7.971, 8.673, 1.123], [0.666, 1.111, 8.056], [6.75, 2.99, 7.472], [5.425, 1.757, 2.547], [8.17, 0.773, 2.045], [6.225, 6.515, 1.458], [9.001, 3.708, 8.731], [2.247, 7.314, 3.489], [4.155, 9.859, 4.829]], "Zr": [[10.023, 4.653, 10.291], [7.3, 2.672, 2.537]]}}, "run_times": ["melt and quench on the learned potential PET-MAD-S 1.6 (with VASP's single points, to correct its pressure), 6 runs (100 atoms): 5,924 to 9,275 s each on 4 vCPUs (AMD EPYC).", "r²SCAN+rVV10 relaxation in VASP, 6 runs (100 atoms): 446 to 1,217 s each on 16 vCPUs (AMD EPYC).", "r²SCAN response to a field in VASP, 4 runs (100 atoms): 1,337 to 2,215 s each on 16 vCPUs (AMD EPYC).", "r²SCAN+rVV10 force constants in VASP, 4 runs (100 atoms): 475 to 715 s each on 16 vCPUs (AMD EPYC, Intel Xeon).", "r²SCAN+rVV10 elastic constants in VASP, 6 runs (100 atoms): 995 to 2,083 s each on 16 vCPUs (AMD EPYC).", "HSE06 levels in VASP, 4 runs (100 atoms): 259 to 442 s each on 16 vCPUs (AMD EPYC, Intel Xeon).", "r²SCAN optical spectrum in VASP, 4 runs (100 atoms): 622 to 875 s each on 16 vCPUs (AMD EPYC, Intel Xeon)."]}